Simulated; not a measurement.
{"formula": "PBr7", "space_group": "Pnma", "property": "surface energy and band edges", "of": {"face": "(1 1 0)", "termination": "Br, with half a plane of Br at 0.29 Å, Br at 1.63 Å, P at 2.08 Å, half a plane of Br at 2.24 Å, 2 Br at 2.34 Å and Br at 2.69 Å beneath it as cut"}, "method": {"name": "r²SCAN+rVV10 on a slab, with HSE06 for the band edges that are marked so", "program": "dft", "known_error": "In our tests on ten faces, ionisation energies were on average 0.4 eV off in HSE06 and 0.8 in r²SCAN, and up to 1.1 and 1.7 too low (MgO), and seven faces' affinities 0.3 and 0.4 eV off on average, and up to 0.9 and 1.2; the surface energy is untested."}, "notes": ["Layers, chains or molecules can stay where the learned potential left them, with forces under the limit, so the outer atoms' moves are unsure.", "The cut isn't flat, but goes round some atoms.", "The cut breaks 2.3 Br–Br (3.07 Å) bonds per nm², for the two new faces together.", "The slab is bare and stoichiometric. A learned potential (PET-OMat) chose its cut and starting positions, from which r²SCAN+rVV10 relaxed it, with its middle held. A reconstruction may have been missed.", "The remaining notes are on the crystal's structure and ground state.", "The gap of a halide in r²SCAN+rVV10 is typically 25 to 35% too narrow, by our tests."], "structure": {"cell": {"a": 9.432, "b": 7.595, "c": 14.328}, "sites": [["P", "4c", 0.1124, 0.25, 0.153], ["Br", "4c", 0.0708, 0.25, 0.3017], ["Br", "4c", 0.065, 0.25, 0.5232], ["Br", "4c", 0.0848, 0.25, 0.7985], ["Br", "4c", 0.3121, 0.25, 0.8766], ["Br", "4c", 0.4137, 0.25, 0.4223], ["Br", "8d", 0.2369, 0.0226, 0.1133]], "relaxed_in": "r²SCAN+rVV10", "starting_structure": "a measured one from the Crystallography Open Database", "slab": {"atoms": 96, "thickness_A": 17.7, "surface_cell": {"a": 12.11, "b": 14.33, "gamma": 90.0}}}, "values": {"surface_energy_J_per_m2": 0.16, "ionisation_energy_eV": 6.34, "electron_affinity_eV": 4.62, "ionisation_energy_hse06_eV": 6.75, "electron_affinity_hse06_eV": 4.33, "gap_at_face_eV": 1.72, "tensile_surface_stress_averaged_over_directions_N_per_m": 0.2, "outer_atoms_move_out_from_slab_middle_A": {"Br": 0.06}}, "ground_state": {"method": "r²SCAN+rVV10", "program": "dft", "energy_above_hull_meV_per_atom": 0, "magnetic_order": "none"}, "notes_on_the_results": {"notes": ["Another cut of this face gives 0.17 J/m².", "The remaining notes are on the crystal's structure and ground state.", "Its volume ends 6% smaller than in the measured structure from which it began. The calculation leaves out thermal and zero-point expansion."]}, "run_times": {"this_property": ["The learned potential PET-OMat, first guess at the structure, which DFT may not use (32 atoms): 16 s on 4 vCPUs (AMD EPYC).", "The learned potential PET-OMat, screening and relaxations of candidate slabs, 3 runs (at most 128 atoms): from 2.4 min (1 face) to 13 min (14 faces) on 16 vCPUs, summing to 19 min.", "r²SCAN+rVV10 relaxation in a fixed cell, 11 runs (cell with vacuum): from 38 s (96 atoms, 2 k-points, 8 steps) to 2.9 min (64 atoms, 2 k-points, 26 steps) on 16 vCPUs (AMD EPYC), summing to 16 min.", "r²SCAN+rVV10 single point, 20 runs: from 8 s (32 atoms, 20 k-points) to 59 s (96 atoms, 6 k-points, cell with vacuum) on 16 vCPUs, summing to 9.7 min.", "r²SCAN+rVV10 single point with band energies, 6 runs: from 9 s (32 atoms, 12 k-points, bands at 1 k-point) to 3.1 min (96 atoms, 4 k-points, bands at 12 k-points, cell with vacuum) on 16 vCPUs, summing to 11 min.", "r²SCAN+rVV10 single point with band energies (32 atoms, 8 k-points, bands at 1 k-point): 19 s on 4 vCPUs (AMD EPYC).", "HSE06 single point with band energies (32 atoms, 4 k-points, bands at 2 k-points): 21 s on 32 vCPUs (AMD EPYC).", "HSE06 single point, 5 runs (64 atoms, cell with vacuum): from 58 s (1 k-point) to 92 s (2 k-points) on 16 vCPUs (AMD EPYC), summing to 6.2 min.", "Together these used 17 vCPU-hours.", "These runs were for 6 cuts of its faces together."]}}